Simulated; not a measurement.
{"formula": "Zr2MnZn3", "space_group": "R-3m", "property": "Bader charges", "method": {"name": "r²SCAN, with Bader's analysis of the density", "program": "our DFT code", "known_error": "In our tests on over 100 crystals, our DFT code's and VASP's mean charges of an element differed by 0.01 e in the median, and by about 0.3 e at most, in perchlorates, where our DFT code's match a calculation with all the electrons."}, "notes": ["A Bader charge is not an oxidation state: in a salt it's usually smaller, and in an alloy it also counts how the atoms share the space.", "Our own script averages the atoms' charges, and gives any maximum of the density on a bond between two like atoms of a non-metal or metalloid to those atoms.", "Electrons between the atoms, as in an electride, count as an atom's unless the density has a maximum there.", "The remaining notes are on the crystal's structure and ground state.", "r²SCAN can give a metal moments that are too large, or that the real one lacks, and can choose the wrong order."], "values": {"mean_charges_e": {"Zr": 1.11, "Mn": -0.29, "Zn": -0.65}, "mean_basin_volumes_Å3": {"Zr": 16.9, "Mn": 16.2, "Zn": 16.7}}, "structure": {"cell": {"a": 5.199, "c": 12.846}, "sites": [["Zr", "6c", 0, 0, 0.3723], ["Mn", "3a", 0, 0, 0], ["Zn", "9d", 0.5, 0, 0.5]], "relaxed_in": "r²SCAN", "starting_structure": "a calculated one from the Alexandria database"}, "ground_state": {"method": "r²SCAN", "program": "our DFT code", "energy_above_hull_meV_per_atom": 0, "magnetic_order": "antiferromagnetic"}, "run_times": {"this_property": ["Our DFT code, r²SCAN single point with Bader charges (12 atoms, 500 k-points, spin-polarised): 18 s on 16 vCPUs (AMD EPYC)."]}}